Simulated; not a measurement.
{"formula": "Zr5ZnSn3", "space_group": "P6_3/mcm", "property": "Mössbauer parameters", "of": {"nucleus": "119Sn"}, "method": {"name": "r²SCAN", "program": "dft", "known_error": "In our tests its isomer shifts missed 27 measured ones by 0.12 mm/s on average, and its splittings were typically a quarter off, and too large for tin(II)."}, "notes": ["The parameters are for atoms at rest. Velocities are for the γ ray of 23.87 keV. The splitting has the sign of eQVzz, for the excited level's tabulated quadrupole moment Q of −132 mb (Stone, IAEA, INDC(NDS)-0833, 2021).", "The isomer shift is against CaSnO₃ or SnO₂, from the density at the nucleus by a straight line that is fitted to the measured shifts of 27 sites. How well it ranks similar crystals hasn't been tested.", "Spin–orbit coupling is left out, which can move the gradients at and beside Sn. In our tests it moved some heavy elements' by next to nothing, and Bi's in Bi₂Se₃ by over half.", "Where the asymmetry is near 1, the signs and Vzz's axis say little."], "values": {"sites": {"Sn": {"isomer_shift_mm_per_s": 1.69, "quadrupole_splitting_mm_per_s": 0.75, "Vzz_1e21_V_per_m2": -7.94, "asymmetry": 0.96, "Vzz_axis": "at right angles to c"}}}, "structure": {"cell": {"a": 8.674, "c": 5.889}, "sites": [["Zr", "4d", "1/3", "2/3", 0], ["Zr", "6g", 0.2663, 0, 0.25], ["Zn", "2b", 0, 0, 0], ["Sn", "6g", 0.6148, 0, 0.25]], "relaxed_in": "r²SCAN", "starting_structure": "a calculated one from the Materials Project"}, "ground_state": {"method": "r²SCAN", "program": "dft", "energy_above_hull_meV_per_atom": 0, "magnetic_order": "none"}, "notes_on_the_results": {"notes": ["By Löwdin's projections, Sn's valence shell holds 1.34 s and 3.17 p electrons, of which the p orbital along the axis of Vzz holds 1.10 electrons, and the two across it 1.03 each on average. These counts move charge from anions to cations, so they compare only between sites with like neighbours, and to about 0.03 electron. In our tests an imbalance of under 0.2 electron followed the gradient poorly. In a few test crystals an s electron was worth about +3.6 mm/s of shift, and a p electron −0.4."]}, "run_times": {"this_property": ["r²SCAN single point with electric field gradients, 2 runs (18 atoms): 13 s (324 k-points) and 22 s (704 k-points) on 16 vCPUs.", "r²SCAN single point (18 atoms, 324 k-points): 19 s on 16 vCPUs (AMD EPYC).", "Together these used 14 vCPU-minutes."]}}